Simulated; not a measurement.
{"formula": "Mg5Au4Zn2", "space_group": "C2/m", "property": "electric field gradients and quadrupole couplings", "method": {"name": "r²SCAN", "program": "dft", "known_error": "These runs use's own PAW data, which differ from the ground state's."}, "notes": ["The gradients are for atoms at rest. Vzz is the tensor's principal value of largest size. A coupling is the size of eQVzz/h, for the isotope's tabulated quadrupole moment Q (Stone, IAEA, INDC(NDS)-0833, 2021). A site's number counts its element's sites in the structure's order.", "Spin–orbit coupling is left out, which can move the gradients at and beside Au. In our tests it moved some heavy elements' by next to nothing, and Bi's in Bi₂Se₃ by over half."], "caution": "Some of these results are doubtful; see the notes after them.", "values": {"sites": {"Mg1": {"Vzz_1e21_V_per_m2": 1.07, "asymmetry": 0.15, "isotope": "25Mg", "quadrupole_coupling_size_MHz": 5.15, "highest_NQR_line_MHz": 1.54}, "Mg2": {"Vzz_1e21_V_per_m2": -0.27, "asymmetry": 0.88, "isotope": "25Mg", "quadrupole_coupling_size_MHz": 1.28, "highest_NQR_line_MHz": 0.345}, "Mg3": {"Vzz_1e21_V_per_m2": 0.76, "asymmetry": 0.89, "isotope": "25Mg", "quadrupole_coupling_size_MHz": 3.65, "highest_NQR_line_MHz": 0.983}, "Au1": {"Vzz_1e21_V_per_m2": -13.1, "asymmetry": 0.63, "Vzz_axis": "at 48° to its shortest bond (to Zn)", "isotope": "197Au", "quadrupole_coupling_size_MHz": 173, "highest_NQR_line_MHz": 92.1}, "Au2": {"Vzz_1e21_V_per_m2": 4.17, "asymmetry": 0.87, "Vzz_axis": "at 82° to its shortest bond (to Zn)", "isotope": "197Au", "quadrupole_coupling_size_MHz": 55.2, "highest_NQR_line_MHz": 30.8}, "Zn": {"Vzz_1e21_V_per_m2": 2.46, "asymmetry": 0.79, "isotope": "67Zn", "quadrupole_coupling_size_MHz": 7.26, "highest_NQR_line_MHz": 1.99}}}, "structure": {"cell": {"a": 10.29, "b": 4.756, "c": 7.846, "beta": 90.65}, "sites": [["Mg", "2a", 0, 0, 0], ["Mg", "4i", 0.2958, 0, 0.0929], ["Mg", "4i", 0.3527, 0, 0.4652], ["Au", "4i", 0.1704, 0, 0.7245], ["Au", "4i", 0.4466, 0, 0.8025], ["Zn", "4i", 0.0763, 0, 0.3625]], "relaxed_in": "r²SCAN", "starting_structure": "a calculated one from the Alexandria database"}, "ground_state": {"method": "r²SCAN", "program": "dft", "energy_above_hull_meV_per_atom": 89, "magnetic_order": "none"}, "notes_on_the_results": {"notes": ["At Au2, a coarser mesh of k-points changes the gradient by 11%.", "By Löwdin's projections in the DFT code, Au1's d orbitals hold 9.81 electrons, and dxy + dx²−y² − (dxz + dyz)/2 − dz² is +0.01, with z along the axis of Vzz; Au2's d orbitals hold 9.81 electrons, and dxy + dx²−y² − (dxz + dyz)/2 − dz² is −0.01, with z along the axis of Vzz. These counts move charge from anions to cations, so they compare only between sites with like neighbours, and to about 0.03 electron. A positive imbalance makes Vzz more positive, but uneven p orbitals, which aren't counted, often outweigh it.", "The gradient at Au1 and Au2 is less sure than the known error says. Those of linear gold(I) were 11 to 38% too small, and those of square-planar gold(III) up to 1.9 mm/s off, most of all where the measured one is near zero.", "At Mg1, Mg2, Mg3 and Zn, a coarser mesh of k-points may change the gradient by up to a quarter, or by 0.04 × 10²¹ V/m² where it is small.", "Where the asymmetry is near 1, Vzz's sign and axis say little."]}, "run_times": {"this_property": ["r²SCAN single point with electric field gradients (11 atoms, 960 k-points): 2.5 min on 4 vCPUs (Intel Xeon).", "r²SCAN single point with electric field gradients on a coarser k-mesh as a check (11 atoms, 480 k-points): 1.9 min on 4 vCPUs (Intel Xeon).", "r²SCAN single point (11 atoms, 480 k-points): 23 s on 16 vCPUs (Intel Xeon).", "Together these used 24 vCPU-minutes."]}}